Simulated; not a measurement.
{"formula": "Y5CoSb2", "space_group": "Pnma", "property": "orbital make-up of the electronic states", "method": {"name": "r²SCAN+rVV10, with Löwdin's projections of the states", "program": "our DFT code", "known_error": "In our tests on 61 crystals, our DFT code and VASP agreed within 0.05 eV on a centre and 1 point on a share nine times in ten, but another choice of orbitals often changes a share by 10 to 60% of itself, and typically moves a centre by 0.1 eV, or by 0.3 for an early metal's d and 0.7 for a metal's p."}, "notes": ["Our DFT code projects the states on free atoms' orbitals, made orthogonal by Löwdin's method, and our own script averages over energy, so counts and shares are approximate.", "The values leave out spin–orbit coupling.", "The remaining notes are on the crystal's structure and ground state.", "r²SCAN+rVV10 can give a metal moments that are too large, or that the real one lacks, and can choose the wrong order."], "caution": "The crystal's structure or ground state is in some doubt; see the notes after the results.", "values": {"filled_shells": null, "shares_at_the_fermi_level_percent": null}, "structure": {"cell": {"a": 12.118, "b": 8.788, "c": 7.913}, "sites": [["Y", "4c", 0.0017, 0.25, 0.0484], ["Y", "4c", 0.1937, 0.25, 0.625], ["Y", "4c", 0.293, 0.25, 0.1604], ["Y", "8d", 0.0674, 0.5392, 0.3209], ["Co", "4c", 0.0106, 0.25, 0.4268], ["Sb", "8d", 0.1724, 0.0082, 0.9316]], "relaxed_in": "r²SCAN+rVV10", "starting_structure": "a calculated one from the Materials Cloud three-dimensional crystals database, as copied in the data set Massive Atomic Diversity"}, "ground_state": {"method": "r²SCAN+rVV10", "program": "our DFT code", "energy_above_hull_meV_per_atom": 0, "magnetic_order": "antiferromagnetic"}, "notes_on_the_results": {"notes": ["A run for this analysis departs from the ground state's: a moment differs by 2.17 μB. So one of the two isn't converged, or they are in different states. For that reason its figures, which follow, don't count as the crystal's values. Filled states per atom, of the shells that this analysis covers, with their centre, and in brackets their mean energies around the 10% and the 90% mark: Y 4d, 2.1 electrons at −1.85 eV (−5.10 to −0.28); Co 3d, 7.9 electrons at −1.80 eV (−2.45 to −1.03); Sb 5s, 1.5 electrons at −9.86 eV (−10.28 to −8.87); Sb 5p, 3.9 electrons at −3.11 eV (−4.35 to −1.82). Energies are from the Fermi level, and states are counted down to −12 eV, or −17 for Y 4d, Sb 5s and Sb 5p. A shell may have gaps between its marks, and a little weight in a distant band can pull either one far out. The d shell of Y is wide enough to take in part of its neighbours' states, so its count can be too high.", "A run for this analysis departs from the ground state's: a moment differs by 2.17 μB. So one of the two isn't converged, or they are in different states. For that reason its figures, which follow, don't count as the crystal's values. States at the Fermi level, per eV and per atom of each element: Y 4d 0.544, Co 3d 0.245, Sb 5s 0.005 and Sb 5p 0.060. So the states there are 73% Y 4d, 7% Co 3d, 3% Sb 5p and 17% in other orbitals. The d shell of Y is wide enough to take in part of its neighbours' states, so its share can be too high. All the states, of both spins, per eV and atom: 0.468 at the Fermi level. Below it they average 0.703 over 0.3 eV and 0.864 over 1.5 eV, and above it 0.594 and 0.835. Within 1.5 eV of the Fermi level, and averaged over about 0.1 eV, that density is highest (1.73) at −1.30 eV, and stays above half of that from −1.53 to −1.12 eV, which reaches beyond those 1.5 eV. It is lowest (0.44) at +0.05 eV.", "The remaining notes are on the crystal's structure and ground state.", "Against the structure on which the magnetic orders were first compared, the lowest one's relaxation strains the crystal by up to 1.6%.", "A further run with spin–orbit coupling ended with markedly other moments than the ground state's, which may or may not be the coupling's doing."]}, "run_times": {"this_property": ["Our DFT code, r²SCAN+rVV10 single point with density of states, 2 runs (32 atoms, 432-point k-mesh for the density of states, spin-polarised): 45 min (60 k-points) and 2.3 h (210 k-points) on 32 vCPUs (Intel Xeon)."]}}